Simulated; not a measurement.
{"formula": "Ca2MoN3", "space_group": "P-1", "property": "relaxed structure and formation energy", "method": {"name": "r²SCAN", "program": "dft", "known_error": "On compounds other than oxides and halides in our tests, it missed measured formation enthalpies by 0.06 eV per atom and volumes by 1.6% on average. Its competing phases and elements may have used any of our builds. Put on one zero, their energies agreed within 0.13 meV per atom in nine of ten, but about one magnetic run in fifty ended in another state."}, "notes": ["A learned potential took the relaxation's first steps, and DFT finished it. No distortion of lower symmetry was looked for, except any that an order of spins or orbitals brings, so the crystal may be unstable against one.", "The hull is built from a list of measured and predicted phases of these elements, in the same method. Most of those were relaxed by a learned potential and then loosely by DFT, which in a few left the potential's cell as it was.", "In our tests the cohesive energies of 22 transition metals missed by 0.4 eV per atom on average, and a compound carries its elements' errors in proportion.", "A label such as Ca1 counts that element's sites, in the structure's order.", "The formation energy is relative to fcc Ca, bcc Mo and N₂ molecules.", "The gap in r²SCAN is typically 20 to 30% too narrow, by our tests."], "caution": "Some of these results are doubtful; see the notes after them.", "values": {"formation_energy_eV_per_atom": -1.099, "energy_above_hull_meV_per_atom": 68, "cohesive_energy_eV_per_atom": 5.13, "band_gap_eV": 1.17, "gap_is_direct": false, "least_direct_gap_eV": 1.26, "density_g_per_cm3": 4.01, "volume_Å3_per_atom": 15.05, "magnetic_order": "none", "dimensions_of_bonding": 3, "is_polar": false, "nearest_neighbours_Å": {"Mo–N": 1.8, "Ca–N": 2.35}, "neighbours": {"Ca1": "6 N at 2.37 to 2.72 Å", "Ca2": "6 N at 2.35 to 2.98 Å [1 more N at 3.42 Å]", "Mo": "4 N at 1.80 to 2.04 Å and 1 Mo at 2.62 Å [MoN₄ tetrahedron, uneven bonds, angles 99 to 118°]", "N1": "1 Mo at 1.84 Å and 4 Ca at 2.37 to 2.98 Å", "N2": "2 Mo at 2.01 and 2.04 Å (81° apart) and 4 Ca (2 at 2.55, 1 at 2.56 and 1 at 2.80 Å)", "N3": "1 Mo at 1.80 Å and 4 Ca (1 at 2.35, 2 at 2.59 and 1 at 2.72 Å)"}, "shortest_distances_of_other_pairs_Å": {"Ca–Mo": 3.15, "Ca–Ca": 3.32}, "lowest_mixture_of_other_formulas": [{"formula": "Ca3MoN4", "space_group": "Pmn2_1", "share_of_atoms": 0.667, "formation_energy_eV_per_atom": -1.209, "structure_is_from": "OQMD"}, {"formula": "CaMoN2", "space_group": "P6_3/mmc", "share_of_atoms": 0.333, "formation_energy_eV_per_atom": -1.082, "structure_is_by_analogy": true}], "energy_above_that_mixture_meV_per_atom": 68}, "structure": {"cell": {"a": 5.768, "b": 5.921, "c": 6.493, "alpha": 72.14, "beta": 67.89, "gamma": 63.08}, "sites": [["Ca", "2i", 0.0857, 0.1948, 0.1894], ["Ca", "2i", 0.3467, 0.5578, 0.2895], ["Mo", "2i", 0.3452, 0.0625, 0.6983], ["N", "2i", 0.0759, 0.3751, 0.7604], ["N", "2i", 0.3121, 0.8823, 0.4941], ["N", "2i", 0.4267, 0.8179, 0.9359]], "relaxed_in": "r²SCAN", "before_relaxation": {"source": "a guess, made by putting other elements into another crystal's structure, and relaxing or resizing it with learned potentials", "space_group": "P-1", "cell": {"a": 5.726, "b": 5.907, "c": 6.46, "alpha": 72.47, "beta": 68.13, "gamma": 63.54}, "sites": [["Ca", "2i", 0.0836, 0.1963, 0.1872], ["Ca", "2i", 0.3488, 0.5544, 0.2938], ["Mo", "2i", 0.3469, 0.0622, 0.6994], ["N", "2i", 0.0808, 0.3766, 0.7554], ["N", "2i", 0.312, 0.8762, 0.4969], ["N", "2i", 0.4253, 0.8164, 0.938]]}}, "notes_on_the_results": {"notes": ["Through its 6 N, each Ca shares edges with 6 Ca and 2 Mo, and corners with 6 Ca (Ca–N–Ca 87 to 167°) and 4 Mo. Through its 4 N, Mo shares edges with 4 Ca and 1 Mo, and corners with 8 Ca.", "Learned potentials relaxed some other structures of this formula and put them higher, and DFT didn't calculate them, so one may still be lower. The nearest is in space group C2/c, and is estimated to lie about 25 meV per atom higher.", "The relaxed crystal is itself among the listed phases, one built by analogy with a form of Ca₂CrN₃.", "No moments survive from a start with parallel spins.", "The band gap is indirect, from the zone-boundary point k = (0, 0.5, 0.5) to a point near k = (0.09, −0.28, 0.22). The least direct gap lies at a point near k = (0.04, −0.31, 0.24). Here k is in the reciprocal axes of the conventional cell."]}, "run_times": {"relaxation_and_ground_state": ["The learned potential PET-MAD, first guess at the structure, which DFT may not use (12 atoms): 16 s on 4 vCPUs (AMD EPYC).", "r²SCAN single point (12 atoms, 60 k-points, spin-polarised): 19 s on 4 vCPUs (AMD EPYC).", "r²SCAN single point (12 atoms, 210 k-points): 12 s on 16 vCPUs (AMD EPYC).", "r²SCAN relaxation (12 atoms, 60 k-points, 9 steps): 9 s on 16 vCPUs (AMD EPYC).", "r²SCAN single point with band energies (12 atoms, 60 k-points, bands at 197 k-points): 13 s on 16 vCPUs (AMD EPYC).", "r²SCAN single point with band energies, 2 runs (12 atoms, 60 k-points): 17 s (bands at 52 k-points) and 17 s (bands at 45 k-points) on 4 vCPUs (AMD EPYC).", "Together these used 14 vCPU-minutes."]}}